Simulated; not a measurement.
{"formula": "Ca5MgPd6", "space_group": "Immm", "property": "relaxed structure and formation energy", "method": {"name": "r²SCAN", "program": "dft", "known_error": "On alloys and other crystals with few anions or none in our tests, it missed measured formation enthalpies by 0.05 eV per atom and volumes by 1.5% on average. Its competing phases and elements may have used any of our builds. Put on one zero, their energies agreed within 0.13 meV per atom in nine of ten, but about one magnetic run in fifty ended in another state."}, "notes": ["A learned potential took the relaxation's first steps, and DFT finished it. No distortion of lower symmetry was looked for, except any that an order of spins or orbitals brings, so the crystal may be unstable against one.", "The hull is built from a list of measured and predicted phases of these elements, in the same method. Most of those were relaxed by a learned potential and then loosely by DFT, which in a few left the potential's cell as it was.", "In our tests the cohesive energies of 22 transition metals missed by 0.4 eV per atom on average, and a compound carries its elements' errors in proportion.", "The states at the Fermi level are averaged over about 0.1 eV.", "A label such as Ca1 counts that element's sites, in the structure's order.", "The formation energy is relative to fcc Ca, hcp Mg and fcc Pd (ferromagnetic in r²SCAN, unlike the real metal; the moments lower that metal by about 10 meV per Pd atom).", "Our list of phases has no other structure of this formula, so none was compared."], "values": {"formation_energy_eV_per_atom": -0.642, "energy_above_hull_meV_per_atom": 36, "cohesive_energy_eV_per_atom": 3.7, "band_gap_eV": 0.0, "states_at_fermi_level_per_eV_per_atom": 0.36, "unenhanced_sommerfeld_coefficient_mJ_per_K2_per_mol_of_atoms": 0.84, "density_g_per_cm3": 5.82, "volume_Å3_per_atom": 20.54, "magnetic_order": "none", "dimensions_of_bonding": 3, "is_polar": false, "nearest_neighbours_Å": {"Mg–Pd": 2.82, "Ca–Pd": 2.92}, "neighbours": {"Ca1": "8 Pd (4 at 2.94 and 4 at 3.08 Å) and 4 Ca at 3.43 Å", "Ca2": "8 Pd (2 at 2.92, 4 at 2.93 and 2 at 3.14 Å), 4 Ca (2 at 3.44 and 2 at 3.46 Å) and 2 Mg at 3.46 Å", "Ca3": "8 Pd (4 at 3.05, 2 at 3.06 and 2 at 3.07 Å) and 6 Ca (2 at 3.43, 2 at 3.44 and 2 at 3.46 Å)", "Mg": "8 Pd (4 at 2.82 and 4 at 2.90 Å) [cube]", "Pd1": "2 Mg at 2.90 Å, 6 Ca (2 at 2.92, 2 at 3.07 and 2 at 3.08 Å) and 5 Pd (1 at 3.13 and 4 at 3.35 Å)", "Pd2": "1 Mg at 2.82 Å, 7 Ca at 2.93 to 3.14 Å and 3 Pd (1 at 3.25 and 2 at 3.35 Å)"}, "lowest_mixture_of_other_formulas": [{"formula": "Ca3MgPd3", "space_group": "Cmcm", "share_of_atoms": 0.583, "formation_energy_eV_per_atom": -0.665, "structure_is_from": "Alexandria"}, {"formula": "CaPd2", "space_group": "Fd-3m", "share_of_atoms": 0.25, "formation_energy_eV_per_atom": -0.716, "structure_is_from": "the Materials Project"}, {"formula": "CaPd", "space_group": "Cmcm", "share_of_atoms": 0.167, "formation_energy_eV_per_atom": -0.67, "structure_is_by_analogy": true}], "energy_above_that_mixture_meV_per_atom": 36}, "structure": {"cell": {"a": 4.87, "b": 6.92, "c": 14.624}, "sites": [["Ca", "2a", 0, 0, 0], ["Ca", "4i", 0, 0, 0.3316], ["Ca", "4j", 0.5, 0, 0.1653], ["Mg", "2d", 0.5, 0, 0.5], ["Pd", "4h", 0, 0.2264, 0.5], ["Pd", "8l", 0, 0.2651, 0.1572]], "relaxed_in": "r²SCAN", "before_relaxation": {"source": "a calculated one from the Alexandria database", "space_group": "Immm", "cell": {"a": 4.933, "b": 6.921, "c": 14.768}, "sites": [["Ca", "2a", 0, 0, 0], ["Ca", "4i", 0, 0, 0.3309], ["Ca", "4j", 0.5, 0, 0.165], ["Mg", "2d", 0.5, 0, 0.5], ["Pd", "4h", 0, 0.2266, 0.5], ["Pd", "8l", 0, 0.265, 0.1577]]}}, "notes_on_the_results": {"notes": ["The relaxed crystal is itself among the listed phases, one from Alexandria.", "No lower state came from starting with parallel spins."]}, "run_times": {"relaxation_and_ground_state": ["The learned potential PET-MAD, first guess at the structure, which DFT may not use (12 atoms): 10 s on 4 vCPUs (AMD EPYC).", "r²SCAN single point, 4 runs (12 atoms): from 13 s (135 k-points, light settings) to 31 s (135 k-points, spin-polarised, light settings) on 4 vCPUs (AMD EPYC), summing to 90 s.", "r²SCAN single point (12 atoms, 432 k-points): 11 s on 16 vCPUs (AMD EPYC).", "r²SCAN relaxation, 2 runs (12 atoms, 5 steps): 11 s (160 k-points) and 22 s (432 k-points) on 16 vCPUs (AMD EPYC).", "r²SCAN single point with band energies (12 atoms, 200 k-points, bands at 175 k-points): 20 s on 16 vCPUs (AMD EPYC).", "Together these used 24 vCPU-minutes."]}}